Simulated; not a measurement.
{"formula": "Sc4SnSiN", "space_group": "Cmcm", "property": "orbital make-up of the electronic states", "method": {"name": "r²SCAN, with Löwdin's projections of the states", "program": "our DFT code", "known_error": "In our tests on 61 crystals, our DFT code and VASP agreed within 0.05 eV on a centre and 1 point on a share nine times in ten, but another choice of orbitals often changes a share by 10 to 60% of itself, and typically moves a centre by 0.1 eV, or by 0.3 for an early metal's d and 0.7 for a metal's p."}, "notes": ["Our DFT code projects the states on free atoms' orbitals, made orthogonal by Löwdin's method, and our own script averages over energy, so counts and shares are approximate.", "A shell's centre is the mean energy of the middle 80% of its filled states, over all its element's atoms, and its marks are the means around their 10% and 90% points. Its count includes its share of the bonds, so a formally empty shell has one too.", "What a shell has below the lowest energy that is counted, as in the 2s bands of N, O and F, is left out, so its count can be short.", "Energies are from the Fermi level, and states are counted down to −12 eV, or −17 for Sn 5s. A shell may have gaps between its marks, so its centre is a mean and needn't be a level. Weight in a distant band can pull a mark far out, and the centre too.", "Densities of states are of both spins, and are converged to about 5%, except beside narrow peaks and in dips. Those at the Fermi level are averaged over about 0.1 eV, so beside a steep edge they take in its tail.", "The rest of the states lies in shells that aren't named, such as most elements' outer s, or in no orbital, as between the atoms. Most metals' empty p shells aren't projected on, so their neighbours' counts and shares take in part of that weight.", "The d shell of Sc is wide enough to take in part of the neighbours' states, so its weight in the filled states and at the Fermi level can be too high.", "These states are calculated without spin–orbit coupling, which would split Sn 5p."], "caution": "The crystal's structure or ground state is in some doubt; see the notes after the results.", "values": {"filled_shells": {"Sc 3d": {"electrons_per_atom": 1.7, "centre_eV": -2.57, "lower_mark_eV": -6.0, "upper_mark_eV": -0.4}, "Sn 5s": {"electrons_per_atom": 1.4, "centre_eV": -8.01, "lower_mark_eV": -8.7, "upper_mark_eV": -6.0}, "Sn 5p": {"electrons_per_atom": 3.4, "centre_eV": -2.45, "lower_mark_eV": -4.1, "upper_mark_eV": -1.4}, "Si 3p": {"electrons_per_atom": 3.5, "centre_eV": -2.36, "lower_mark_eV": -3.9, "upper_mark_eV": -1.4}, "N 2p": {"electrons_per_atom": 4.2, "centre_eV": -4.64, "lower_mark_eV": -5.5, "upper_mark_eV": -3.3}}, "states_at_the_fermi_level_per_eV_per_atom": 0.75, "mean_states_per_eV_per_atom_in_ranges_from_the_fermi_level": {"−1.5 to 0 eV": 0.24, "−0.3 to 0 eV": 0.46, "0 to 0.3 eV": 0.86, "0 to 1.5 eV": 0.93}, "shares_at_the_fermi_level_percent": {"Sc 3d": 89, "Si 3p": 2, "Sn 5p": 2, "N 2p": 1, "the rest": 6}, "states_at_the_fermi_level_per_eV_per_atom_of_its_element": {"Sc 3d": 1.16, "Sn 5s": 0.009, "Sn 5p": 0.11, "Si 3p": 0.12, "N 2p": 0.05}}, "structure": {"cell": {"a": 6.071, "b": 14.616, "c": 6.077}, "sites": [["Sc", "4c", 0, 0.086, 0.25], ["Sc", "4c", 0, 0.405, 0.25], ["Sc", "8d", 0.25, 0.25, 0], ["Sn", "4c", 0, 0.6033, 0.25], ["Si", "4c", 0, 0.8871, 0.25], ["N", "4c", 0, 0.2478, 0.25]], "relaxed_in": "r²SCAN", "starting_structure": "a calculated one from the Alexandria database"}, "ground_state": {"method": "r²SCAN", "program": "our DFT code", "energy_above_hull_meV_per_atom": 76, "magnetic_order": "ferromagnetic", "kind_of_order_is_decided_in_this_method": false}, "notes_on_the_results": {"notes": ["Within 1.5 eV of the Fermi level the density of states, per eV and atom and averaged over about 0.1 eV, is highest (1.54) at +1.35 eV. Within 1.5 eV of the Fermi level it is lowest (0.033) at −0.50 eV.", "The remaining notes are on the crystal's structure and ground state.", "The magnetic order is undecided, since the lowest states are too close to rank with confidence. DFT often gives a metal weak moments that the real one lacks, so this one's may not be real."]}, "run_times": {"this_property": ["Our DFT code, r²SCAN single point with density of states (14 atoms, 294 k-points, 1,584-point k-mesh for the density of states, spin-polarised): 77 s on 16 vCPUs (AMD EPYC)."]}}